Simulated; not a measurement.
{"formula": "Sc5CoRu4", "space_group": "P4/mmm", "property": "magnetocrystalline anisotropy and orbital moments", "method": {"name": "r²SCAN with spin–orbit coupling, in the projected form, by second variation, summed by tetrahedra", "program": "dft", "known_error": "On 20 ferromagnetic metals in our tests, given their measured structures and orders, it had the measured easy direction for 16 and the anisotropy constant within a factor of two for 10, but another order can reverse its sign. r²SCAN has no unique form for spins that can tilt. On 60 random magnets with small cells, in the DFT code but with smearing, older PAW data and coarser k-meshes, the spin–orbit part in its multicollinear form, which we trust less, differed from the projected form's by a median of 21%, and had the other sign for 6. In the projected form, second variation came within 10% of self-consistent runs for 56 of the 58 of those that had both."}, "notes": ["The anisotropy is for 0 K, and includes the dipolar energy. We haven't tested the orbital moments against measurements.", "An element's sites are numbered as they come in the structure.", "The remaining notes are on the crystal's structure and ground state.", "r²SCAN puts the magnetic metals Cr, Fe and Co too low in energy beside many of their compounds, so one that has been made can seem unstable, most of all where that element is among its competing phases.", "r²SCAN can give a metal moments that are too large, or that the real one lacks, and can choose the wrong order."], "values": {"anisotropy_constant_MJ_per_m3": -0.026, "anisotropy_energy_meV_per_magnetic_atom": -0.026, "easy_plane_at_right_angles_to": "c", "direction_is_clear_of_the_k_point_error": false, "orbital_moments_μB": {"spins along c": {"Sc3": -0.005, "Co": 0.043, "Ru1": 0.001}, "spins along a": {"Sc3": -0.005, "Co": 0.048, "Ru1": 0.003}}}, "structure": {"cell": {"a": 3.192, "c": 15.848}, "sites": [["Sc", "1a", 0, 0, 0], ["Sc", "2g", 0, 0, 0.2013], ["Sc", "2g", 0, 0, 0.4017], ["Co", "1d", 0.5, 0.5, 0.5], ["Ru", "2h", 0.5, 0.5, 0.101], ["Ru", "2h", 0.5, 0.5, 0.3037]], "relaxed_in": "r²SCAN", "starting_structure": "a calculated one from the Alexandria database"}, "ground_state": {"method": "r²SCAN", "program": "dft", "energy_above_hull_meV_per_atom": 7, "magnetic_order": "ferromagnetic"}, "notes_on_the_results": {"notes": ["Spin–orbit coupling is added to the collinear state by second variation. In r²SCAN the spin moments within atomic spheres are Sc3 −0.19, Co 1.24, Ru1 −0.06 μB.", "The spins come out lying in the plane at right angles to c. Along c they cost 0.0258 meV per magnetic atom more, so K = −0.0256 MJ/m³, to within about 0.0328 from the k-points and how they are summed. K is too near its error, so which direction is easier isn't settled.", "In meV per magnetic atom, the energy along a less that along c is made of −0.043 from spin–orbit coupling in second variation with smearing, +0.020 from removing the smearing and −0.003 from the dipolar fields between the atoms (without a sample's shape). Half the change in each element's spin–orbit energy is Sc +0.009, Co −0.075, Ru +0.022. That splits what two elements cause together equally between them, and would add up to the first part if second order were exact.", "Orbital moments are means over a site's atoms, projected on orthogonalised (Löwdin) atomic orbitals, in second variation, and positive where parallel to the atom's spin.", "The dipolar part is summed over the spin density of the run without spin–orbit coupling. It leaves out each atom's field on itself, taking an atom to be all the points that lie nearest to it. With touching spheres as the atoms, it would be −0.0009 meV per magnetic atom, in place of −0.0026.", "In its projected form, r²SCAN sees the spin density only along the direction that is being tested, so a tilt of the spins away from that direction has no exchange field.", "The finest k-mesh has 2,304 points. The directions' energies are summed on it by tetrahedra, which have no smearing but converge more slowly with the k-mesh. The density, the spin and orbital moments and the elements' shares have a Gaussian smearing of 0.1 eV. The PAW data and the cutoff, of 561 eV, are the defaults of the DFT code."]}, "run_times": {"this_property": ["r²SCAN single point (10 atoms, 288 k-points, spin-polarised): 77 s on 4 vCPUs (Intel Xeon).", "NumPy and SciPy, dipolar sum over the spin density: 14 s on 4 vCPUs (Intel Xeon).", "r²SCAN single point with force-theorem magnetic anisotropy, continued from the converged state (10 atoms, 288 k-points, 2,304-point k-mesh for the non-self-consistent bands, spin-polarised): 9.3 min on 4 vCPUs (Intel Xeon).", "Together these used 43 vCPU-minutes."]}}